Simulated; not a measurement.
{"material": "amorphous SiO₂/largely crystalline HfO₂ with an oxide layer of 75% Ba and 25% Sc", "family": "dipole layers between amorphous silica and largely crystalline hafnia", "design": {"dopant": "Ba", "codopant": "Sc", "share": 25}, "added_cations_1e14_per_cm2": {"Ba": 5.44, "Sc": 1.81}, "method": "Learned potentials made this structure. NEP89 quenched the two films, and PET-MAD relaxed them, and then, with every mass set to 25 u, melted the middle of the stack at 5000 K, held it at 3200 K for 4.5 ps, cooled it to 1400 K in 9 ps and then to 100 K, and relaxed it. r²SCAN at 500 eV (PAW, Γ point, dipole correction) then relaxed it for up to 12 steps, towards 0.12 eV/Å. Atoms tagged 0 stayed where the potentials put them, and those tagged 2 moved as one body. The undoped stacks' and crystalline oxides' values were calculated beforehand in the DFT code, with the same PAW files. A threshold shift is the vacuum step of a blank, which is the same stack with a layer of HfO₂, less this stack's.", "check_against_measurements": "This method missed its check: for six elements, differences between mean shifts were 0.32 V off, where 0.25 was allowed and predicting no change gives 0.44. That supports a large change's direction, and not its size. The other quantities are unchecked. No measured shift was compared for Ba. Measured with Sc alone, in other stacks: −0.05 V for a whole film of its oxide, with fixed charge taken out (Adachi et al., ECS Transactions 11(4), 157, 2007).", "limits": "There is no silicon channel, gate metal or fixed charge, and the layer was put at the interface by hand. The potentials have no explicit long-range electrostatics. PET-MAD's energies favour large dipoles more than r²SCAN's do, so it probably exaggerates differences between layers. The slab's free faces can set its gap. The melt's height is fixed by an assumed volume for each oxide, which the added thickness mostly repeats.", "note": "This is one small glass. Its step scatters from glass to glass by 0.6 to 1.2 V, depending on the layer, so only the mean of many is a prediction. A state's shares are as the DFT code divides it among the atoms, and another division would give other shares.", "zero_of_the_shifts": "The blank only adds HfO₂ to HfO₂, which should shift nothing, yet its vacuum step lies 0.26 ± 0.05 V from that of the stack with no layer, for an unknown cause. So the zero of these shifts is unsure by about that much, and those from the blank were mostly more negative than the measured ones.", "threshold_shift_of_all_cells_V": {"mean": -1.13, "standard_error": 0.088, "cells": 126, "mean_from_the_stack_with_no_layer": -0.873}, "r2SCAN": {"vacuum_step_hafnia_less_silica_eV": -0.428, "slab_gap_eV": 4.019, "highest_filled_state_shares": {"O": 0.95, "Si": 0.01, "Hf": 0.03, "Sc": 0.01, "Ba": 0.01}, "lowest_empty_state_shares": {"O": 0.39, "Si": 0.0, "Hf": 0.61, "Sc": 0.0, "Ba": 0.0}, "threshold_shift_V": -0.588, "largest_force_left_eV_per_angstrom": 0.186, "dopants": {"Ba": {"effective_coordination_number": 5.56, "oxygen_bond_angstrom": 2.69, "share_of_its_oxygens_on_Si": 0.56, "share_of_its_oxygens_on_Hf": 0.7}, "Sc": {"effective_coordination_number": 4.99, "oxygen_bond_angstrom": 2.082, "share_of_its_oxygens_on_Si": 0.27, "share_of_its_oxygens_on_Hf": 0.73}}, "Si_O_Si_bridges": 41, "oxygens_on_one_Si": 14, "O_O_bonds": 0}, "structure_from_the_learned_potentials": {"cell_angstrom": [10.5, 10.5, 30.0], "elements": "O Si O O O Si Si Si Si O O Si O O O O Si O O O O O O Si O Si O O O O O Si O O O O Si O O Si O O Si O Si Si O O O Si Si Si Si O Si Si O Si O O O Si Si O O O O O O O O O O Hf O O O Hf Hf Hf O O O Hf O O O O Hf Hf Hf Hf O Hf Hf O O O O O Hf Hf O O O Hf Hf Hf O O O O O O O Hf O O O O O O O Hf O O Hf Hf Hf O O Hf O O O O Hf O O O O O O Hf Sc Sc O O O O O O O O Ba Ba Ba O Ba Ba Ba", "tags": "10011101111111000001100011010111011110101011100001010001110100000111000122221112212121111111212211222121222122221112111221121212211122112211221211111111111111111", "positions_angstrom": [[4.931, 0.16, 13.477], [4.524, 10.298, 6.047], [1.972, 4.996, 6.593], [3.482, 0.047, 10.058], [1.919, 4.8, 14.279], [7.152, 3.246, 14.433], [3.104, 3.962, 7.163], [1.386, 6.307, 14.224], [6.487, 0.261, 13.856], [1.039, 8.272, 10.573], [7.384, 0.189, 12.417], [2.034, 7.826, 11.816], [0.683, 2.126, 15.893], [7.68, 4.821, 11.037], [4.598, 0.019, 7.685], [3.506, 0.895, 5.384], [0.924, 6.164, 7.058], [7.426, 4.479, 6.44], [9.435, 8.549, 8.757], [1.006, 6.948, 12.724], [0.01, 10.07, 15.255], [1.912, 10.171, 6.989], [0.801, 6.593, 8.628], [9.848, 1.529, 6.391], [3.285, 6.796, 11.581], [5.946, 7.433, 9.814], [3.828, 8.836, 5.823], [8.782, 2.352, 11.618], [4.62, 3.964, 6.496], [6.659, 1.692, 14.7], [7.352, 6.825, 9.269], [10.468, 7.56, 9.589], [3.237, 8.404, 8.342], [6.657, 3.483, 12.892], [7.316, 6.783, 14.604], [4.969, 5.803, 13.543], [1.142, 0.545, 15.859], [7.57, 10.186, 7.64], [10.374, 6.236, 14.867], [2.565, 8.672, 6.867], [8.599, 0.15, 10.032], [9.697, 3.078, 6.798], [7.45, 3.322, 11.516], [8.7, 3.312, 14.728], [5.987, 5.922, 14.891], [2.15, 1.126, 6.267], [9.974, 0.565, 7.704], [9.91, 5.659, 6.674], [6.497, 2.114, 7.027], [4.738, 4.94, 9.333], [7.138, 0.727, 6.457], [7.877, 1.053, 11.138], [8.919, 4.444, 7.146], [8.658, 4.427, 8.765], [4.135, 9.626, 8.97], [8.317, 5.639, 9.811], [5.568, 8.953, 9.526], [4.703, 6.106, 11.984], [6.092, 4.233, 8.642], [7.306, 9.723, 14.774], [2.488, 2.455, 7.163], [8.942, 10.105, 8.523], [6.124, 3.7, 7.099], [1.508, 7.546, 6.384], [8.492, 1.073, 5.612], [5.886, 7.096, 11.42], [6.631, 2.096, 10.683], [9.537, 6.521, 10.449], [3.309, 4.565, 8.628], [6.03, 0.002, 5.511], [0.724, 1.404, 5.534], [4.712, 4.726, 10.978], [3.526, 2.717, 22.798], [5.276, 3.834, 23.079], [0.029, 5.244, 22.598], [5.27, 5.205, 24.548], [3.215, 3.308, 18.776], [6.528, 8.387, 16.224], [6.797, 7.127, 20.737], [7.029, 1.251, 24.189], [7.027, 10.494, 22.607], [10.346, 6.026, 19.216], [1.775, 10.455, 24.561], [5.196, 9.616, 19.052], [7.024, 7.968, 22.79], [7.635, 5.689, 19.717], [1.741, 6.225, 20.798], [0.078, 8.898, 19.197], [1.714, 4.796, 19.099], [1.952, 9.98, 19.261], [0.006, 2.143, 20.662], [3.418, 2.265, 20.428], [3.514, 5.245, 22.598], [7.23, 2.023, 20.408], [8.78, 3.833, 23.082], [8.773, 5.208, 24.549], [1.425, 0.042, 17.422], [1.807, 8.742, 21.006], [8.782, 10.455, 24.559], [5.277, 10.456, 24.562], [5.274, 9.086, 23.089], [3.473, 7.169, 20.482], [3.523, 10.493, 22.605], [5.203, 8.684, 20.997], [0.029, 2.718, 22.8], [3.52, 6.496, 24.183], [1.777, 3.835, 23.086], [0.152, 7.463, 20.627], [0.028, 10.495, 22.601], [0.022, 7.969, 22.793], [5.28, 2.398, 24.609], [1.769, 7.648, 24.613], [7.459, 2.967, 18.722], [6.767, 0.297, 19.499], [3.247, 6.02, 18.814], [3.528, 1.248, 24.189], [5.134, 6.087, 20.672], [5.35, 2.82, 20.834], [8.7, 8.27, 20.953], [1.779, 2.398, 24.616], [5.274, 7.645, 24.611], [0.09, 3.222, 19.022], [8.787, 3.358, 21.007], [7.021, 6.498, 24.178], [3.378, 8.577, 18.951], [7.019, 5.244, 22.594], [3.426, 9.21, 14.376], [8.774, 9.086, 23.085], [0.028, 1.247, 24.189], [8.952, 4.764, 17.003], [2.619, 0.424, 15.129], [8.948, 4.476, 18.896], [7.03, 2.719, 22.795], [8.77, 7.648, 24.61], [5.403, 9.708, 17.092], [1.793, 3.524, 20.982], [1.772, 9.086, 23.086], [3.522, 7.969, 22.799], [5.071, 8.364, 14.754], [2.247, 7.551, 14.896], [1.773, 5.206, 24.56], [8.778, 2.398, 24.616], [6.692, 8.125, 18.979], [0.022, 6.5, 24.183], [10.347, 4.289, 15.726], [8.439, 9.463, 19.212], [5.557, 6.477, 16.363], [2.609, 9.131, 12.544], [8.335, 9.057, 17.228], [1.3, 4.796, 17.111], [4.855, 6.51, 9.072], [6.173, 4.279, 15.244], [3.83, 0.604, 19.364], [9.13, 0.858, 20.019], [0.263, 7.748, 16.906], [9.003, 8.089, 13.382], [8.631, 1.127, 16.551], [1.651, 1.021, 20.488], [3.057, 3.284, 16.006], [3.896, 1.629, 11.685], [5.482, 4.846, 18.394]]}, "structure_after_r2SCAN": {"cell_angstrom": [10.5, 10.5, 30.0], "elements": "O Si O O O Si Si Si Si O O Si O O O O Si O O O O O O Si O Si O O O O O Si O O O O Si O O Si O O Si O Si Si O O O Si Si Si Si O Si Si O Si O O O Si Si O O O O O O O O O O Hf O O O Hf Hf Hf O O O Hf O O O O Hf Hf Hf Hf O Hf Hf O O O O O Hf Hf O O O Hf Hf Hf O O O O O O O Hf O O O O O O O Hf O O Hf Hf Hf O O Hf O O O O Hf O O O O O O Hf Sc Sc O O O O O O O O Ba Ba Ba O Ba Ba Ba", "tags": "10011101111111000001100011010111011110101011100001010001110100000111000122221112212121111111212211222121222122221112111221121212211122112211221211111111111111111", "positions_angstrom": [[4.554, 0.119, 13.588], [4.524, 10.298, 6.047], [1.972, 4.996, 6.593], [3.467, 0.011, 10.071], [1.755, 4.629, 14.301], [6.816, 3.108, 14.253], [3.104, 3.962, 7.163], [1.159, 6.107, 14.257], [6.142, 0.131, 13.803], [0.945, 8.235, 10.646], [6.992, 0.084, 12.314], [1.886, 7.746, 11.918], [0.039, 1.785, 15.742], [7.638, 4.713, 11.052], [4.598, 0.019, 7.685], [3.506, 0.895, 5.384], [0.924, 6.164, 7.058], [7.426, 4.479, 6.44], [9.435, 8.549, 8.757], [0.894, 6.757, 12.739], [-0.466, 9.683, 15.016], [1.912, 10.171, 6.989], [0.801, 6.593, 8.628], [9.848, 1.529, 6.391], [3.188, 6.825, 11.549], [5.912, 7.422, 9.814], [3.828, 8.836, 5.823], [8.557, 2.2, 11.684], [4.62, 3.964, 6.496], [6.43, 1.559, 14.612], [7.329, 6.792, 9.328], [10.436, 7.529, 9.607], [3.237, 8.404, 8.342], [6.265, 3.286, 12.711], [7.024, 6.626, 14.76], [4.806, 5.626, 13.444], [0.531, 0.213, 15.757], [7.57, 10.186, 7.64], [10.09, 5.999, 14.77], [2.565, 8.672, 6.867], [8.527, 0.088, 10.039], [9.697, 3.078, 6.798], [7.272, 3.209, 11.457], [8.374, 3.281, 14.348], [5.68, 5.716, 14.86], [2.15, 1.126, 6.267], [9.974, 0.565, 7.704], [9.91, 5.659, 6.674], [6.497, 2.114, 7.027], [4.732, 4.953, 9.306], [7.138, 0.727, 6.457], [7.665, 0.938, 11.099], [8.919, 4.444, 7.146], [8.658, 4.427, 8.765], [4.135, 9.626, 8.97], [8.279, 5.585, 9.853], [5.568, 8.947, 9.507], [4.584, 6.104, 11.943], [6.092, 4.233, 8.642], [6.896, 9.569, 14.732], [2.488, 2.455, 7.163], [8.942, 10.105, 8.523], [6.124, 3.7, 7.099], [1.508, 7.546, 6.384], [8.492, 1.073, 5.612], [5.794, 7.084, 11.413], [6.526, 2.025, 10.499], [9.516, 6.461, 10.441], [3.309, 4.565, 8.628], [6.03, 0.002, 5.511], [0.724, 1.404, 5.534], [4.644, 4.75, 10.924], [2.655, 2.341, 22.678], [4.406, 3.458, 22.959], [-0.841, 4.868, 22.478], [4.399, 4.829, 24.428], [2.409, 2.973, 18.717], [5.992, 8.166, 16.094], [5.95, 6.837, 20.575], [6.158, 0.875, 24.069], [6.156, 10.118, 22.487], [9.534, 5.67, 19.108], [0.904, 10.079, 24.441], [4.33, 9.27, 18.812], [6.153, 7.592, 22.67], [6.795, 5.421, 19.512], [0.903, 5.889, 20.724], [-0.763, 8.555, 19.126], [0.908, 4.451, 19.031], [1.101, 9.65, 19.188], [-0.854, 1.824, 20.553], [2.568, 1.896, 20.335], [2.644, 4.869, 22.478], [6.357, 1.702, 20.246], [7.909, 3.457, 22.962], [7.902, 4.832, 24.429], [0.509, -0.281, 17.355], [0.966, 8.394, 20.897], [7.911, 10.079, 24.439], [4.406, 10.08, 24.442], [4.403, 8.71, 22.969], [2.628, 6.855, 20.388], [2.652, 10.117, 22.485], [4.342, 8.371, 20.818], [-0.842, 2.342, 22.68], [2.649, 6.12, 24.063], [0.906, 3.459, 22.966], [-0.697, 7.109, 20.526], [-0.843, 10.12, 22.481], [-0.848, 7.594, 22.673], [4.409, 2.022, 24.489], [0.898, 7.272, 24.493], [6.611, 2.669, 18.575], [5.862, 0.007, 19.285], [2.414, 5.702, 18.741], [2.657, 0.872, 24.069], [4.305, 5.779, 20.556], [4.494, 2.472, 20.729], [7.84, 7.928, 20.842], [0.908, 2.022, 24.496], [4.404, 7.27, 24.491], [-0.764, 2.858, 18.886], [7.923, 3.032, 20.87], [6.151, 6.122, 24.058], [2.505, 8.247, 18.807], [6.148, 4.868, 22.474], [3.139, 9.006, 14.616], [7.904, 8.71, 22.965], [-0.842, 0.871, 24.069], [8.288, 4.341, 16.85], [2.099, 0.195, 15.292], [8.124, 4.164, 18.75], [6.16, 2.343, 22.675], [7.899, 7.272, 24.49], [4.428, 9.251, 16.777], [0.918, 3.167, 20.867], [0.902, 8.71, 22.966], [2.651, 7.593, 22.679], [4.795, 8.082, 14.426], [1.926, 7.359, 15.035], [0.902, 4.83, 24.44], [7.907, 2.022, 24.496], [5.877, 7.858, 18.796], [-0.848, 6.124, 24.063], [9.779, 4.08, 15.588], [7.606, 9.18, 19.13], [5.055, 6.246, 16.263], [2.339, 9.018, 12.765], [7.656, 8.913, 17.167], [0.628, 4.446, 17.041], [4.854, 6.514, 9.006], [5.864, 4.081, 15.142], [2.975, 0.257, 19.235], [8.248, 0.547, 19.893], [-0.369, 7.474, 16.842], [8.744, 8.006, 13.416], [8.137, 1.003, 16.651], [0.785, 0.679, 20.409], [2.416, 2.853, 15.993], [3.72, 1.637, 11.733], [4.638, 4.582, 18.261]]}, "run_times": ["melt and quench of 2 cells with the learned potential PET-MAD, 64 runs (161 atoms): 2,143 to 4,355 s each on 4 vCPUs (AMD EPYC, Intel Xeon).", "r²SCAN relaxation, 127 runs (161 atoms): 105 to 1,159 s each on 16 vCPUs (AMD EPYC, Intel Xeon).", "HSE06 single point, 4 runs (161 atoms): 403 to 1,160 s each on 16 vCPUs (AMD EPYC, Intel Xeon)."]}